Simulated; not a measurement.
{"formula": "Ca2Mg(PO4)2·2H2O", "space_group": "P-1", "property": "point defect", "of": {"defect": "La on Ca's site"}, "method": {"name": "HSE06 supercell at one k-point, with the atoms held where r²SCAN left them after a search in PBEsol, and corrected for its size", "program": "VASP 6.6.1, with our DFT code for the band gap and the permittivities, and pydefect 0.10.1 for the correction"}, "notes": ["Charges from +1 to −3 were calculated, in a supercell of 95 atoms whose images lie 10.1 Å apart. There, at one mean-value k-point, away from Γ, VASP relaxed 20 defect structures with PBEsol, and then, with r²SCAN, the best at each charge that the defect held. A relaxation stops, often at its first step in the second functional, once it is predicted to gain under 4 meV more in the first or 8 meV in the second, and that gain is counted. One that runs out of steps may have up to 50 meV left. The size correction (after Kumagai and Oba) uses a static permittivity of 7.0 to 9.0 by axis.", "VASP then ran HSE06 on five of the defect's structures and on the perfect cell, with the atoms held. Those are the states that were stable in r²SCAN or might become so, with any other spin that lay lowest in PBEsol but that neither of the two could hold, and the hybrid hasn't tested any other charge. The valence-band top is the perfect cell's highest level, moved by r²SCAN's step from its k-point to the true top, and the gap of 7.5 eV is HSE06's by our DFT code.", "Where La has a partly filled d or f shell, its levels are less sure, since its structures and spins come from semilocal functionals, and a hybrid too can misplace such a shell.", "This La has its usual valence at a charge of +1, so at −1 and −3 the last electrons may be trapped on the host's atoms beside it. Only the nearest neighbours are listed, so longer bonds may be left out.", "The remaining notes are on the crystal's structure and ground state.", "The gap in r²SCAN is typically 20 to 30% too narrow, by our tests."], "caution": "Some of these results are doubtful; see the notes after them.", "structure": {"cell": {"a": 5.438, "b": 5.718, "c": 6.779, "alpha": 107.44, "beta": 97.22, "gamma": 108.65}, "sites": [["Ca", "2i", 0.3479, 0.6987, 0.2391], ["Mg", "1a", 0, 0, 0], ["H", "2i", 0.0803, 0.1698, 0.6831], ["H", "2i", 0.1457, 0.1231, 0.3974], ["P", "2i", 0.3359, 0.6658, 0.7559], ["O", "2i", 0.0686, 0.9497, 0.2779], ["O", "2i", 0.1063, 0.666, 0.8719], ["O", "2i", 0.2799, 0.3769, 0.6144], ["O", "2i", 0.3655, 0.8425, 0.6244], ["O", "2i", 0.4038, 0.2543, 0.0713]], "relaxed_in": "r²SCAN", "starting_structure": "a measured one from the Crystallography Open Database"}, "values": {"host_band_gap_eV": 7.47, "stable_charges": null, "transition_levels": [{"charges": "+1/-1", "above_valence_band_eV": null, "below_conduction_band_eV": null}, {"charges": "-1/-3", "above_valence_band_eV": null, "below_conduction_band_eV": null}]}, "ground_state": {"method": "r²SCAN", "program": "our DFT code", "energy_above_hull_meV_per_atom": 0, "magnetic_order": "none"}, "notes_on_the_results": {"notes": ["The study in r²SCAN has these doubts. At a charge of 0 the electron settles on La, whose empty 4f levels r²SCAN puts too low, so that charge's energy and levels aren't settled. Whether a charge more negative than 0 is stable isn't known, since that turns on an energy that this method can't give. The hybrid ran only on its structures, so a level beside a charge of 0 isn't settled here either.", "As the Fermi level rises through the gap, the defect's charge seems to go from +1 to −1, then −3. (+1/−1) isn't settled: at a charge of 0, the study in r²SCAN, with self-interaction taken out, traps its electron, and the hybrid binds it less than that study does, and by under 0.6 eV if at all, on a structure from that study. Whatever that state's energy, the charges +1 and −1 cross 5.53 eV above the valence-band top and 1.95 eV below the conduction-band bottom, so the donor level is at least that deep. The charge of −1 may not be stable at all, since the state at a charge of 0 may lie lower. (−1/−3) isn't settled, and came out 6.33 eV above the valence-band top and 1.14 eV below the conduction-band bottom. It takes more than one electron at once (negative U), and there the charge −2 lies 1.39 eV higher.", "Counting from the valence-band top, the study from r²SCAN's energies, in the same gap, has (+1/0) at 4.92 eV; (0/−1) unsettled at 6.01 eV; (−1/−3) at 6.26 eV. That study's energy at a charge of 0 isn't plain r²SCAN's, whose self-interaction tends to spread a carrier. The trapped electron's energy is taken from its orbital, as calculated in the same structure without that carrier. Not all of that study's levels are settled.", "At a charge of +1, it has 8 O at 2.44 to 2.66 Å and 2 H at 2.83 to 2.97 Å, where Ca had 8 O at 2.36 to 2.67 Å and 2 H at 2.73 to 2.89 Å. At a charge of −1, it has 6 O at 2.24 to 2.66 Å and 1 H at 2.43 Å, where Ca had 8 O at 2.36 to 2.67 Å and 1 H at 2.73 Å (of which 2 O are now 2.93 to 2.98 Å away), and lies 0.5 Å off the site, and one H atom has moved 1.7 Å off its site. At a charge of −3, it has 8 O at 2.32 to 2.71 Å, 1 P at 2.81 Å and 1 H at 2.93 Å, where Ca had 8 O at 2.36 to 2.67 Å and 1 H at 2.73 Å, and one P atom has moved 1.4 Å off its site.", "With self-interaction taken out, the study in r²SCAN traps an electron 2.55 eV from the conduction-band bottom, at a charge of 0. Methods can differ by half an eV or more on such a carrier, even on one structure.", "These further numbers aren't settled. A state at a charge of 0 isn't counted, since a carrier is bound less than in r²SCAN with its self-interaction taken out. If it is counted, then by HSE06's own states, at +1, 0, −1, −2 and −3, the metastable (+1/0) lies 0.55 eV below the conduction-band bottom.", "HSE06 often makes so wide a gap too narrow, by a few tenths of an eV or, in the widest, by over 2 eV, so levels may lie further from one edge or both than is given, and one just inside the true gap may be missed."], "on_the_method": {"known_error": "Twenty donors' levels were 0.13 eV from measured ones on average, but the eight deeper than 0.1 eV were 0.3 off and the worst 1.2."}}, "run_times": {"this_property": ["Our DFT code, r²SCAN single point (19 atoms, 60 k-points): 15 s on 4 vCPUs (Intel Xeon).", "Our DFT code, HSE06 single point with band energies (19 atoms, 36 k-points, bands at 1 k-point): 45 s on 16 vCPUs (Intel Xeon).", "Our DFT code, r²SCAN single point with band energies (19 atoms, 120 k-points, bands at 4 k-points): 6 s on 16 vCPUs (Intel Xeon).", "Our DFT code, r²SCAN DFPT Γ-point phonons, permittivity and Born charges with their ground state (19 atoms, 60 k-points, further k-points of its own for the field's response): 32 s on 16 vCPUs (AMD EPYC).", "pydefect, finite-size charge corrections, 35 runs: 2 to 4 s each on 4 vCPUs, summing to 89 s.", "Its runs, timed or not, include those on the perfect crystal, and the semilocal search for the defect's structures."]}}